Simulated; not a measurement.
{"fragment": "CH2CH", "formula": "C2H3", "face": "Pt(111)", "about": "Part of a network of reactions for the thermal atomic layer deposition of Pt on itself. The slab was cut from the crystal at rev-vdW-DF2's lattice (a = 3.954 Å), and is 6.8 Å thick, with its lowest 50% of atoms held. In rev-vdW-DF2's tests of this slab with Cl, CO and an adatom, a finer k-mesh than the energies' moved an energy of adsorption by up to 0.02 eV (1.5%), a wider cell (where the site was the same) by 0.03 eV (1.7%), and more held layers by 0.04 eV (2.7%), where the percentages are of those energies' mean size.", "method": "Plane-wave PAW DFT. rev-vdW-DF2 made the structures and vibrations, from starts that learned potentials proposed, and r²SCAN+rVV10, optB88-vdW and RPBE are single points on those structures. optB88-vdW is close kin to rev-vdW-DF2, so their agreement shows little, and RPBE has no dispersion, so it binds large fragments too weakly. A star marks what is adsorbed. Each fragment is alone in its cell on a clean face, where a film that grows is crowded and rough. Energies are electronic, with no zero-point energy unless they say so. The slab is Pt76, with its lowest 38 atoms held, in a cell of 1.29 nm² by 22.5 Å, with a dipole correction. Its k-mesh is 2×2 shifted for structures and 3×3 shifted for energies, which are extrapolated from a Gaussian smearing of 0.2 eV. Each energy had a search for lower electronic states. rev-vdW-DF2's also tested for a magnet, and the other methods have spin only where it found one. Free molecules and solids were relaxed in rev-vdW-DF2 too, in cells and meshes of their own, and each method has one cutoff for them and the slab. Atoms count as bonded within 1.22 times the sum of their covalent radii plus 0.1 Å, and hollows of different stacking aren't told apart. Wavenumbers are with the slab held still, so by the reduced mass the stretch of a bond to one of its atoms is too low, by up to about half where that atom is much the lighter.", "search": "The learned potential PET-MAD relaxed 40 starts, which were made by docking it at random sites. It then tried 16 changes to the lowest. Another learned potential relaxed 96 more starts. DFT relaxed 2 of the proposed structures.", "known_errors": ["Against 9 binding energies of H, O and small molecules on Ru, Rh and Ir, derived from measurements, the mean absolute error was 0.33 eV (29% of the mean size) in rev-vdW-DF2, 0.49 (43%) in r²SCAN+rVV10, 0.33 (29%) in optB88-vdW and 0.29 (25%) in RPBE. In rev-vdW-DF2, all of them were too strong. RPBE's error is mostly that of NH₃ and two alkanes, which it binds too weakly or not at all. In rev-vdW-DF2, 7 differences between them of over 0.2 eV (0.61 on average) were 25% off, and 100% had the right sign. So rev-vdW-DF2 missed our pass mark (0.2 eV and 25%, with differences under 50% off and 85% right in sign). Trends between faces are barely tested. No measured case had a halogen, a precursor or a large ligand, or was on Mo or a compound.", "A random 75 early fragments were searched again, about three times as hard and from another seed. In rev-vdW-DF2 that found a state over 0.1 eV lower (3% of a mean formation energy) in 6 of them, by at most 0.8 eV. The larger ones among them had had about 50 to 65 starts on PET-MAD, where later ones have 112."], "formation_energy_eV": {"reaction": "2 CH4(g) → CH2CH* + 2.5 H2(g)", "rev-vdW-DF2": 1.37, "r²SCAN+rVV10": 1.38, "optB88-vdW": 1.42, "RPBE": 2.22, "range": "0.85 eV, 53% of their mean size (0.05 eV without RPBE)", "signs": "agree"}, "in_rev-vdW-DF2": {"bonded": "C to 2 Pt; C to 1 Pt", "bonds_to_the_slab_Å": {"C1–Pt(s)": [2.06, 2.06], "C3–Pt(s)": [2.09]}, "own_bonds_Å": {"C1–H2": 1.1, "C1–C3": 1.47, "C3–H4": 1.1, "C3–H5": 1.1}, "bader_charge_e": 0.01, "bader_charges_e": {"C1": -0.14, "H2": 0.08, "C3": -0.05, "H4": 0.05, "H5": 0.05}, "work_function_eV": {"clean": 5.95, "with_it": 5.5}, "d_band_centre_of_the_bonded_atoms_when_clean_eV": -2.18, "largest_move_of_a_slab_atom_Å": 0.16, "wavenumbers_cm-1": "209 246 375 501 567 658 723 940 988 1058 1100 1372 2933 2954 2996", "structure_Å": "C1 0.00 0.00 1.64; H2 0.48 -0.64 2.40; C3 -0.84 1.14 2.04; H4 -0.31 1.95 2.56; H5 -1.77 0.86 2.56; Pt(s) -0.92 -1.09 0.15; Pt(s) 1.31 0.56 0.15; Pt(s) -1.32 1.78 0.11"}, "run_times": ["a search for a fragment's poses with the learned potential PET-MAD (81 atoms): 205 s on 16 vCPUs (Intel Xeon).", "relaxations with a learned potential, and not DFT (81 atoms): 7 s on one shared H100.", "rev-vdW-DF2 relaxation of a slab, 3 runs (76 to 81 atoms): 85 to 727 s each on 16 vCPUs (AMD EPYC, Intel Xeon).", "rev-vdW-DF2 single point on a slab, with a search for lower electronic states, 3 runs (76 to 81 atoms): 46 to 677 s each on 16 vCPUs (AMD EPYC, Intel Xeon).", "r²SCAN+rVV10 single point on a slab, with a search for lower electronic states, 2 runs (76 to 81 atoms): 208 to 254 s each on 16 vCPUs (AMD EPYC).", "optB88-vdW single point on a slab, with a search for lower electronic states, 2 runs (76 to 81 atoms): 68 to 71 s each on 16 vCPUs (AMD EPYC).", "RPBE single point on a slab, with a search for lower electronic states, 2 runs (76 to 81 atoms): 53 to 78 s each on 16 vCPUs (AMD EPYC).", "rev-vdW-DF2 force constants of an adsorbate by finite differences in the DFT code (81 atoms): 3,163 s on 16 vCPUs (Intel Xeon)."]}